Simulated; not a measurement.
{"formula": "C3H9SBr", "space_group": "P2_1/m", "property": "electric field gradients and quadrupole couplings", "method": {"name": "r²SCAN+rVV10", "program": "dft", "known_error": "In our tests on 74 crystals, 83 quadrupole couplings of various elements lay typically 10% from the measured ones, and within 25% four times in five, though small ones can be far off."}, "notes": ["The gradients are for atoms at rest. Vzz is the tensor's principal value of largest size. A coupling is the size of eQVzz/h, for the isotope's tabulated quadrupole moment Q (Stone, IAEA, INDC(NDS)-0833, 2021). A site's number counts its element's sites in the structure's order.", "Our tests had no ²H. Where water or a CH₃, NH₃ or NH₄ group turns, a measured coupling is an average, and can be far smaller.", "The remaining notes are on the crystal's structure and ground state.", "In a crystal of molecules, the gap in r²SCAN+rVV10 was typically 35 to 45% narrower than by G₀W₀ in our tests."], "caution": "Some of these results are doubtful; see the notes after them.", "structure": {"cell": {"a": 5.593, "b": 7.552, "c": 6.85, "beta": 87.28}, "sites": [["C", "2e", 0.2048, 0.25, 0.3694], ["C", "4f", 0.1758, 0.5668, 0.7763], ["H", "2e", 0.0921, 0.25, 0.5037], ["H", "4f", 0.0643, 0.0519, 0.7823], ["H", "4f", 0.3143, 0.1307, 0.3574], ["H", "4f", 0.2572, 0.5874, 0.6301], ["H", "4f", 0.3088, 0.5624, 0.8873], ["S", "2e", 1.0171, 0.25, 0.1648], ["Br", "2e", 0.6499, 0.25, 0.7435]], "relaxed_in": "r²SCAN+rVV10", "starting_structure": "a measured one from the Crystallography Open Database"}, "values": {"sites": {"C1": {"Vzz_1e21_V_per_m2": 3.34, "asymmetry": 0.03}, "C2": {"Vzz_1e21_V_per_m2": 3.53, "asymmetry": 0.01}, "H1": {"Vzz_1e21_V_per_m2": 2.67, "asymmetry": 0.03, "isotope": "2H", "quadrupole_coupling_size_MHz": 0.184, "highest_NQR_line_MHz": 0.14}, "H2": {"Vzz_1e21_V_per_m2": 2.63, "asymmetry": 0.05, "isotope": "2H", "quadrupole_coupling_size_MHz": 0.182, "highest_NQR_line_MHz": 0.138}, "H3": {"Vzz_1e21_V_per_m2": 2.7, "asymmetry": 0.04, "isotope": "2H", "quadrupole_coupling_size_MHz": 0.186, "highest_NQR_line_MHz": 0.142}, "H4": {"Vzz_1e21_V_per_m2": 2.64, "asymmetry": 0.04, "isotope": "2H", "quadrupole_coupling_size_MHz": 0.182, "highest_NQR_line_MHz": 0.138}, "H5": {"Vzz_1e21_V_per_m2": 2.72, "asymmetry": 0.02, "isotope": "2H", "quadrupole_coupling_size_MHz": 0.188, "highest_NQR_line_MHz": 0.142}, "S": {"Vzz_1e21_V_per_m2": -18.1, "asymmetry": 0.03, "isotope": "33S", "quadrupole_coupling_size_MHz": 30.5, "highest_NQR_line_MHz": 15.2}, "Br": {"Vzz_1e21_V_per_m2": -0.85, "asymmetry": 0.92, "Vzz_axis": "towards a neighbouring H", "isotope": "79Br", "quadrupole_coupling_size_MHz": 6.33, "highest_NQR_line_MHz": 3.58}}}, "ground_state": {"method": "r²SCAN+rVV10", "program": "dft", "energy_above_hull_meV_per_atom": 6, "magnetic_order": "none"}, "notes_on_the_results": {"notes": ["By Löwdin's projections, Br's p orbital along the axis of Vzz holds 1.92 electrons, and the two across it 1.92 each on average. These counts move charge from anions to cations, so they compare only between sites with like neighbours, and to about 0.03 electron. In our tests an imbalance of under 0.2 electron followed the gradient poorly.", "Where the asymmetry is near 1, Vzz's sign and axis say little.", "The remaining notes are on the crystal's structure and ground state.", "Its volume ends 7% smaller than in the measured structure from which it began. The calculation leaves out thermal and zero-point expansion."]}, "run_times": {"this_property": ["r²SCAN+rVV10 single point with electric field gradients (28 atoms, 144 k-points): 7 s on 16 vCPUs (AMD EPYC).", "r²SCAN+rVV10 single point (28 atoms, 144 k-points): 8 s on 16 vCPUs (AMD EPYC).", "Together these used 4.0 vCPU-minutes."]}}